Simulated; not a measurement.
{"formula": "CsGeCl3", "space_group": "R3m", "property": "relaxed structure and ground state", "method": {"name": "optB86b-vdW", "program": "VASP 6.6.1", "in_general": "The crystal is relaxed with density functional theory in VASP, a plane-wave PAW code, using optB86b-vdW, a nonlocal van der Waals functional, with spin. DFT starts from a learned potential's guess (PET-MAD or PET-OMat) where that lies near the starting structure, and from the starting structure too where the guess goes far. A few collinear magnetic orders are tried wherever a moment survives, and the relaxation keeps the starting symmetry unless such an order lowers it. All this is at 0 K, for perfectly ordered crystals, without zero-point energy, spin–orbit coupling or a Hubbard U. VASP gives the energies, forces and stresses, and our own optimiser moves the atoms and the cell, with the stress corrected for the finite cutoff."}, "structure": {"cell": {"a": 7.552, "c": 9.337}, "sites": [["Cs", "3a", 0, 0, 0], ["Ge", "3a", 0, 0, 0.4855], ["Cl", "9b", 0.1562, 0.8438, 0.3457]], "relaxed_in": "optB86b-vdW", "starting_structure": "a calculated one from the Materials Project", "before_relaxation": {"space_group": "R3m", "cell": {"a": 7.694, "c": 9.535}, "sites": [["Cs", "3a", 0, 0, 0], ["Ge", "3a", 0, 0, 0.4829], ["Cl", "9b", 0.1506, 0.8494, 0.351]]}}, "values": {"volume_Å3_per_atom": 30.74, "density_g_per_cm3": 3.37, "formation_energy_eV_per_atom": -1.563, "band_gap_eV": 1.6, "least_direct_gap_eV": 1.6, "magnetic_order": "none"}, "notes_on_the_results": {"notes": ["Relaxed CsGeCl₃: space group R3m, 5 atoms in the primitive cell, 30.74 Å³ per atom, 3.37 g/cm³", "Neighbours: Cs has 12 Cl (6 at 3.78, 3 at 3.79 and 3 at 3.82 Å) [CsCl₁₂ cuboctahedron]. Ge has 6 Cl (3 at 2.42 and 3 at 2.94 Å) [GeCl₃ trigonal pyramid]. Cl has 2 Ge at 2.42 and 2.94 Å (175° apart) and 4 Cs (2 at 3.78, 1 at 3.79 and 1 at 3.82 Å).", "Formation energy: −1.563 eV per atom, from bcc Cs (space group Im-3m), Ge (space group Fd-3m) and Cl₂ molecules.", "Magnetism: no moments survive from a start with parallel spins.", "Band gap (optB86b-vdW): 1.60 eV, direct, at the zone-boundary point k = (0, 0, 1.5). Here k is in the reciprocal axes of the conventional cell."]}, "run_times": {"this_calculation": ["VASP, optB86b-vdW single point, 2 runs (5 atoms): 29 s (32 k-points, spin-polarised, light settings) and 30 s (128 k-points) on 16 vCPUs (AMD EPYC).", "The learned potential PET-OMat, finite-difference Hessian to precondition DFT's relaxation (5 atoms): 9 s on 4 vCPUs (Intel Xeon).", "VASP, optB86b-vdW relaxation (5 atoms, 32 k-points, 4 steps): 59 s on 16 vCPUs (Intel Xeon).", "VASP, optB86b-vdW single point with band energies (5 atoms, 54 k-points, bands at 86 k-points): 49 s on 16 vCPUs (AMD EPYC).", "Together these used 45 vCPU-minutes."]}}